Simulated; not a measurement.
{"formula": "MnFe3(PO4)4", "space_group": "Pm", "property": "relaxed structure and formation energy", "method": {"name": "r²SCAN+U (U = 1.7 eV on Mn and 2.5 eV on Fe)", "program": "dft", "known_error": "On oxides and halides with a U in our tests, it missed measured formation enthalpies by 0.03 eV per atom and volumes by 1% on average. Its competing phases and elements may have used any of our builds. Put on one zero, their energies agreed within 0.13 meV per atom in nine of ten, but about one magnetic run in fifty ended in another state."}, "notes": ["A learned potential took the relaxation's first steps, and DFT finished it. No distortion of lower symmetry was looked for, except any that an order of spins or orbitals brings, so the crystal may be unstable against one.", "The hull is built from a list of measured and predicted phases of these elements, in the same method. Most of those were relaxed by a learned potential and then loosely by DFT, which in a few left the potential's cell as it was.", "The energies of the metals with a U, and of O₂, F₂ and Cl₂, each have a shift that is fitted to measured formation enthalpies.", "A label such as Fe1 counts that element's sites, in the structure's order.", "The formation energy is relative to Mn's fitted energy, Fe's fitted energy, black P (measured enthalpies usually start from red P or else from white P, which lies higher) and O₂'s fitted energy.", "Its gap is called direct or indirect in the zone of the magnetic cell, which is twice as large as the crystal's primitive cell and folds its bands.", "In our tests on oxides, the gap in r²SCAN with a U missed measured ones by 0.5 eV on average, and was about as often too wide as too narrow.", "r²SCAN+U can choose the wrong magnetic order, or give one to a crystal that really has none."], "caution": "Some of these results are doubtful; see the notes after them.", "structure": {"cell": {"a": 4.802, "b": 5.84, "c": 9.797, "beta": 90.54}, "sites": [["Mn", "1a", 0.0197, 0, 0.0001], ["Fe", "1a", 0.3985, 0, 0.5072], ["Fe", "1b", 0.5016, 0.5, 0.0589], ["Fe", "1b", 0.8994, 0.5, 0.556], ["P", "1a", 0.5484, 0, 0.1845], ["P", "1a", 0.8505, 0, 0.6887], ["P", "1b", 0.0483, 0.5, 0.8755], ["P", "1b", 0.3426, 0.5, 0.3757], ["O", "1a", 0.1609, 0, 0.6647], ["O", "1a", 0.232, 0, 0.1595], ["O", "1a", 0.5978, 0, 0.3378], ["O", "1a", 0.7916, 0, 0.8415], ["O", "1b", 0.1087, 0.5, 0.724], ["O", "1b", 0.2793, 0.5, 0.2243], ["O", "1b", 0.6541, 0.5, 0.4012], ["O", "1b", 0.7388, 0.5, 0.9005], ["O", "2c", 0.1999, 0.2968, 0.9492], ["O", "2c", 0.1974, 0.2956, 0.4509], ["O", "2c", 0.6911, 0.2066, 0.1139], ["O", "2c", 0.7007, 0.2039, 0.6148]], "relaxed_in": "r²SCAN+U (U = 1.7 eV on Mn and 2.5 eV on Fe)", "before_relaxation": {"source": "a calculated one from the Materials Project", "space_group": "Pm", "cell": {"a": 4.9, "b": 5.962, "c": 9.92, "beta": 90.42}, "sites": [["Mn", "1a", 0, 0, 0], ["Fe", "1a", 0.4078, 0, 0.5083], ["Fe", "1b", 0.4763, 0.5, 0.0577], ["Fe", "1b", 0.908, 0.5, 0.5542], ["P", "1a", 0.5207, 0, 0.1818], ["P", "1a", 0.861, 0, 0.6851], ["P", "1b", 0.0203, 0.5, 0.8783], ["P", "1b", 0.3545, 0.5, 0.3788], ["O", "1a", 0.1689, 0, 0.6641], ["O", "1a", 0.207, 0, 0.1622], ["O", "1a", 0.5798, 0, 0.3336], ["O", "1a", 0.7916, 0, 0.836], ["O", "1b", 0.0881, 0.5, 0.7286], ["O", "1b", 0.2834, 0.5, 0.2286], ["O", "1b", 0.663, 0.5, 0.4012], ["O", "1b", 0.7134, 0.5, 0.9009], ["O", "2c", 0.1698, 0.301, 0.953], ["O", "2c", 0.2116, 0.2987, 0.4541], ["O", "2c", 0.6583, 0.2041, 0.1103], ["O", "2c", 0.7145, 0.201, 0.611]]}}, "values": {"formation_energy_eV_per_atom": -2.226, "energy_above_hull_meV_per_atom": 7, "band_gap_eV": 1.52, "gap_is_direct": true, "least_direct_gap_eV": 1.52, "density_g_per_cm3": 3.64, "volume_Å3_per_atom": 11.45, "magnetic_order": "antiferromagnetic", "kind_of_order_is_decided_in_this_method": true, "net_moment_μB_per_formula_unit": 0.0, "dimensions_of_bonding": 3, "is_polar": true, "nearest_neighbours_Å": {"P–O": 1.51, "Mn–O": 1.86, "Fe–O": 1.91}, "neighbours": {"Mn": "6 O (4 at 1.86 to 2.00 and 2 at 2.29 Å) [MnO₆ octahedron, uneven bonds, angles 64 to 120°]", "Fe1, Fe2 and Fe3": "6 O at 1.91 to 2.15 Å [FeO₆ octahedron, uneven bonds, angles 67 to 117°]", "P1, P2, P3 and P4": "4 O at 1.51 to 1.57 Å", "O1, O3, O5, O6, O7 and O8": "1 P at 1.51 to 1.52 Å and 1 Fe at 1.91 to 1.95 Å (P–O–Fe 135 to 141°)", "O2 and O4": "1 P at 1.53 to 1.54 Å and 1 Mn at 1.86 to 1.89 Å (P–O–Mn 132 to 134°)", "O9": "1 P at 1.56 Å, 1 Mn at 2.00 Å and 1 Fe at 2.15 Å", "O10 and O12": "1 P at 1.57 Å and 2 Fe at 2.05 to 2.15 Å", "O11": "1 P at 1.55 Å, 1 Fe at 2.01 Å (P–O–Fe 126°) and 1 Mn at 2.29 Å"}, "shortest_distances_of_other_pairs_Å": {"Mn–Fe": 3.77, "Fe–Fe": 3.81}, "lowest_mixture_of_other_formulas": [{"formula": "FePO4", "space_group": "P-1", "share_of_atoms": 0.75, "formation_energy_eV_per_atom": -2.197, "structure_is_from": "the Materials Project"}, {"formula": "MnPO4", "space_group": "P2_1/c", "share_of_atoms": 0.25, "formation_energy_eV_per_atom": -2.34, "structure_is_by_analogy": true}], "energy_above_that_mixture_meV_per_atom": 7}, "notes_on_the_results": {"notes": ["Through its 6 O, Mn shares an edge with 1 P, and corners with 4 Fe and 4 P. Through their 6 O, Fe1 and Fe3 each share an edge with 1 P, and corners with 4 Fe (Fe–O–Fe 130 to 131°) and 4 P. Through its 6 O, Fe2 shares an edge with 1 P, and corners with 4 Mn and 4 P. Through its 4 O, each P shares edges with 0 to 1 Mn and 0 to 1 Fe, and corners with 0 to 2 Mn and 2 to 4 Fe.", "The FePO₄ in the mixture lies 17 meV per atom below a measured form, which is in space group P3_121 (COD 1518115).", "Another structure of this formula, one from the Materials Project in space group Pmn2_1, lies 1 meV per atom above the crystal, which counts as a tie, and has nearly the same volume.", "Occupations of the d shells' natural orbitals, out of 1 for each spin, with U = 2.5 eV on Fe and 1.7 eV on Mn: Mn, majority 0.99 × 4, 0.42 and minority 0.23, 0.12, 0.09, 0.06 × 2; Fe1, majority 1.00 × 2, 0.99 × 3 and minority 0.23, 0.20, 0.10 × 2, 0.09; Fe2, majority 1.00 × 2, 0.99 × 3 and minority 0.24, 0.20, 0.10 × 2, 0.09; Fe3, majority 1.00 × 2, 0.99 × 3 and minority 0.23, 0.20, 0.10 × 2, 0.08.", "The electrons with a U may settle in several states, and this is the lowest that a search found in this cell."]}, "run_times": {"relaxation_and_ground_state": ["The learned potential PET-OMat, first guess at the structure, which DFT may not use (24 atoms): 11 s on 4 vCPUs (AMD EPYC).", "r²SCAN+U single point, 17 runs (24 atoms, spin-polarised): from 23 s (24 k-points, light settings) to 88 s (36 k-points) on 4 vCPUs (Intel Xeon), summing to 11 min.", "r²SCAN+U single point, 31 runs (spin-polarised): from 7 s (48 atoms, 12 k-points, light settings) to 82 s (48 atoms, 84 k-points) on 16 vCPUs, summing to 10 min.", "r²SCAN+U search for the lowest filling of the orbitals (24 atoms, 12 k-points, spin-polarised, light settings): 3.1 min on 4 vCPUs (Intel Xeon).", "r²SCAN+U search for the lowest filling of the orbitals (48 atoms, 9 k-points, spin-polarised, light settings): 11 s on 16 vCPUs (AMD EPYC).", "r²SCAN+U relaxation, 3 runs (spin-polarised): from 27 s (24 atoms, 36 k-points, 6 steps) to 39 s (48 atoms, 16 k-points, 5 steps) on 16 vCPUs (Intel Xeon), summing to 93 s.", "r²SCAN+U single point with band energies, 2 runs (48 atoms, 84 k-points, spin-polarised): 40 s (bands at 22 k-points) and 1.7 min (bands at 72 k-points) on 16 vCPUs.", "Together these used 4.7 vCPU-hours."]}}